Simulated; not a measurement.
{"formula": "K3PH6", "space_group": "Cmc2_1", "property": "spin–orbit splittings at the band edges", "method": {"name": "r²SCAN with spin–orbit coupling", "program": "dft", "known_error": "In our tests on 11 semiconductors with no atom heavier than tellurium, r²SCAN's split-off energies were typically 5% under the measured ones (in Carrier and Wei, arXiv:cond-mat/0403409), while its gaps are usually too narrow, and its spin splittings have had only one test against measurement (Sakano et al., arXiv:1205.3005)."}, "notes": ["The bands, and so the gap, were made self-consistent with spin–orbit coupling, with no atom moved.", "Coordinates of k are in the reciprocal axes of the conventional cell.", "The remaining notes are on the crystal's structure and ground state.", "The gap in r²SCAN is typically 20 to 30% too narrow, by our tests."], "structure": {"cell": {"a": 11.638, "b": 8.989, "c": 7.14}, "sites": [["K", "4a", 0, 0.0013, 0], ["K", "8b", 0.1972, 0.3756, 0.4061], ["P", "4a", 0, 0.3269, 0.7498], ["H", "4a", 0, 0.2758, 0.2293], ["H", "4a", 0, 0.3591, 0.2166], ["H", "8b", 0.0886, 0.3145, 0.8866], ["H", "8b", 0.1766, 0.0928, 0.2398]], "relaxed_in": "r²SCAN", "starting_structure": "a calculated one from the Alexandria database"}, "values": {"r²SCAN_gap_without_the_coupling_eV": 3.12, "r²SCAN_gap_with_the_coupling_eV": 3.12, "valence_top_at": "zone-boundary point k = (1, 0, 0)", "conduction_bottom_at": "zone-boundary point k = (0, 0, 0.5)", "valence_spin_splitting_meV": 0, "valence_spin_splitting_coefficient_α_eV_Å": "under 0.05", "conduction_spin_splitting_meV": 0}, "ground_state": {"method": "r²SCAN", "program": "dft", "energy_above_hull_meV_per_atom": 38, "magnetic_order": "none"}, "notes_on_the_results": {"notes": ["Without the coupling, neither edge is a threefold level that lies clear of the other bands, so no split-off energy is given.", "Spins at the valence edge: the band's two branches lie within 1 meV of each other. Near the zone-boundary point k = (1, 0, 0) they have no splitting that is linear in k, or one with a coefficient under 0.05 eV Å. The fit gives about 0.008, which is too small to be resolved here.", "Spins at the conduction edge: the band's two branches lie within 1 meV of each other. At the zone-boundary point k = (0, 0, 0.5) the level is fourfold, or nearly, so no one linear coefficient describes it."]}, "run_times": {"this_property": ["r²SCAN+SOC single point with band energies (20 atoms, 36 k-points, with a search for the band edges over many further k-points): 42 s on 16 vCPUs (Intel Xeon)."]}}